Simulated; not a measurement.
{"film": "Ir", "face": "Ir(211)", "precursor": "Ir(hfac)(CO)2", "co_reactants": ["Si2H6"], "abbreviations": {"Hhfac": "hexafluoroacetylacetone (enol), C5H2O2F6", "hfac": "hexafluoroacetylacetonate, C5HO2F6"}, "about": "A calculated cycle of thermal atomic layer deposition (ALD), in growth on one face of the film itself, so it says nothing of nucleation on another material. Its values are calculated, and use a measurement only where they say so. The precursor and the process may never have been tried, and volatility wasn't calculated. * marks an adsorbed species, (g) a gas and (s) a solid. Formulas show which atoms are joined, and no multiple bonds.", "caveat": "In rev-vdW-DF2's tests of this slab with Cl, CO and an adatom, a finer k-mesh than the energies' moved an energy of adsorption by up to 0.008 eV (0.4%), a wider cell (where the site was the same) by 0.009 eV (0.5%), and more held layers by 0.02 eV (1.2%), where the percentages are of those energies' mean size.", "series": ["Thermal ALD on Ir(211) with Si2H6, in which the metal's precursor changes", "Thermal ALD on Ir(211) from Ir(hfac)(CO)2, in which the co-reactant changes", "Thermal ALD from Ir(hfac)(CO)2 and Si2H6, in which the film or its face changes"], "conditions": "Ir(hfac)(CO)2 at 10 Pa for 2 s, then Si2H6 at 100 Pa for 10 s, each followed by 5 s in vacuum.", "method": {"slab": "The slab was cut from the crystal at rev-vdW-DF2's lattice (a = 3.859 Å), and is 8.5 Å thick, with its lowest 50% of atoms held. It has (111) terraces three atoms wide, between (100) steps.", "dft": "Plane-wave PAW DFT in our DFT code. Each adsorbed fragment and each step was calculated alone on a slab about 11 to 14 Å wide. Learned potentials proposed poses and paths, and rev-vdW-DF2 gave the structures and the adsorbates' harmonic vibrations. r²SCAN+rVV10, optB88-vdW and RPBE are single points on those. optB88-vdW is close kin to rev-vdW-DF2, so their agreement shows little. RPBE has no dispersion, and can leave a molecule unbound on those structures, which acts as a false barrier to its landing, so its kinetics means little for bulky precursors.", "network": "The steps were listed by rule: the loss of each ligand, the scissions of small fragments, chosen transfers of H and of ligands, and the ways to volatile products. A step outside that list may be faster. A metal complex or silane that any of our cycles doses is taken only in the pose in which it lands, even where a step makes it on the face. Some have a form that is lower by 0.2 to about 2 eV, so such a step can be far too slow. A larger ligand breaks down only by the one or two routes that a rough search with the learned potential PET-MAD found easiest, and takes H in one order. That choice matters: for one Ru precursor, adding other cycles' carbon fragments cut the growth 7 to 600 times, and the precursor's own deposition thousands of times.", "rates": "Harmonic transition-state theory, on the adsorbates' own modes less a saddle's lowest, with those under 50 cm⁻¹ raised to that, and ideal gases with their full entropy. There's no tunnelling, and equivalent paths count once. Diffusion and a molecule's landing in its adsorbed state are assumed to have no barrier. An atom joins or leaves a solid, with no barrier, as a bare adatom. On a flat face a lone one usually lies well above the solid, so the last ligand may leave more easily at a real step or island. A metal atom can also do so with one of the face's O, as at a kink, and in a further run with one halogen. Either can give etching, which may or may not be real. Where DFT's layers of a compound film's own elements, or of Al or Zn, gather into islands, atoms also pass straight between those and the solids, which can speed etching as well as growth, though a step's values are a lone adatom's. Other atoms first have to leave theirs.", "simulation": "Our own mean-field rate equations, with 15 sites a nm² and nothing fitted to measurements, ran from the clean face for up to 100 cycles. Residues can go on building up for thousands, so even a growth that isn't marked as still changing may later fall, or stop. By-products never return, one with a metal, Si or B but no C or H leaves no faster than its vapour pressure in that functional allows (where it isn't also a reactant, and the calculated solids and 100 Pa of O2 can make it up; RPBE's is often many powers of ten above the others', and can give false etching), and the face keeps its structure. In a cycle, residues stay on top and block the face, and a solid that their chemical potentials favour is only noted. The precursor was also run by itself, on the steps that all its cycles on this face share, and once more with its metal's carbides, nitrides, oxides and phosphides free to grow and one atomic layer of the film within reach. Any carbon of its own can also become graphite, with no barrier, in a third such run, and in no other. In those three its own O, and its N except on a nitride, are crowded as its other fragments are. No other solid has a surface of its own, so the model can miss the growth of an oxide that ends a real window. The cycles ended sooner only where they repeated exactly, or were very slow to integrate. Any others are marked as still changing if their deposit varied by over 5% plus 0.005 atoms a nm² in the last 30, unless they swing. A swing's mean can depend on the time steps. Si or B that nothing takes up stays adsorbed, so its dose limits itself by assumption. Bare foreign adatoms that are under 1e-20 a site name no solid, unless the face also holds islands of them, or bare carbon chains.", "crowding": "A fragment's binding weakens as in DFT's layers of it, or of one with the same two or more atoms other than H, and steeply beyond the densest, which a small cell can make too sharp for a large ligand. Any other, and NH3, is raised by the layer's spreading pressure times its van der Waals footprint, and if it's volatile by at most its binding. Any attraction in DFT's layers is left out, unless single atoms gather into islands. A gas with a calculated vapour pressure counts as volatile above 1e-4 Pa, a sharp switch that can itself start or stop the growth. Only this cycle's own layers lend their curves, so another cycle on this face may crowd the same fragment differently. A molecule that may lie on top of the layer takes almost no room, so one that evaporates slowly can pile up past a layer. A metal complex's saddle is raised as its reactants are, and any other by the mean of its two sides. There are no hydrogen bonds between unlike species, so NH3 and H2O are hindered too much. In 5678 of our rev-vdW-DF2 calculations of a fragment or a saddle in a layer of another, made after this rule was chosen, the mean rise was 0.52 eV, and 0.80 eV by this rule, whose mean error was 0.50 eV (77% of the rises' mean size). 40% of those layers were of O, CO, Cl or F, and 75% on pure metals. A full layer can jam, since a step's products need their whole size in it, which can give a false lack of growth. Growth can be very sensitive to those sizes: making one residue 7% smaller cut one cycle's a hundredfold, and giving fragments that differ only in H their own sizes, in place of one, moved some onsets by over 200 K, in several functionals alike. The model also assumes that H crowds only H, that bare metal atoms crowd only each other, that a co-reactant's own O, N, halogen, Si, B, Al or Zn species crowd only each other (but for O beside a halide or oxide precursor), and that all the rest crowd each other. In DFT's layers those groups do crowd each other. The assumption stands in for a real layer's defects and for reactions on top of it, so the groups' amounts can add up to more than a real face holds. One further run has a single group. Where a layer was calculated in two cells, and its lone fragment binds more strongly in the wider one than in the narrower, that gain is left out, as is any smaller repulsion."}, "checks_against_measurements": ["This model missed our pass mark against published processes (70% of each outcome right, and temperatures within 50 K, better than guessing their median and 75% in order). So did an earlier version, whose cases guided its changes. It ran at its own doses, on flat faces, and is fitted to no case, but wasn't built blind to any. Growth counted, self-limited or not, at any temperature that the paper tried, unless one foreign solid stayed favoured. The figures are rev-vdW-DF2's. Its new cases are too few for a pass. Of 6 processes that grew the metal, it grew it in 3, but all of those are just old cases with one more dose. In 6 that grew an oxide or a nitride, it grew no metal, but nothing else either. For 7 precursors, its temperatures of decomposition were a mean 219 K from the published ones (42% of the absolute temperature; +162 K with its sign), or 120 K (23%; +40 K) if their carbon can become graphite, against 85 K for guessing their median. Many of the published ones are only upper bounds, and one is disputed. On the old cases, which are no test of the changes, it grew the metal in 19 of the 24 that did (RPBE in 4, and rev-vdW-DF2 in 2 if every adsorbate crowds every other), and wrongly in 3 of the 11 that didn't. It was off by 78 K (16%; +58 K) in 18 lowest reported temperatures of growth, against 47 K for guessing, and by 267 K (50%; +255 K) in 8 of decomposition, or 126 K (24%; +37 K) with graphite, against 86 K. Temperatures outside 50 to 650 °C count as those ends, and without graphite 9 of the 15 precursors didn't decompose below 650 °C. Most of the processes that grew the metal burn the ligands of Ru, Rh or Ir, and none confirms the model's growth from a chloride, or of a silicide or an aluminide.", "Against the tabulated enthalpies of 26 whole reactions of 12 precursors (halides, carbonyls and RuO₄), for each molecule of precursor, the mean absolute error was 1.57 eV (47% of the mean size) in rev-vdW-DF2, 1.59 (47%) in r²SCAN+rVV10, 1.94 (57%) in optB88-vdW and 1.76 (52%) in RPBE. Every one was too far uphill in every method, so the methods' spread doesn't show this error. VASP repeated three of them in all but RPBE, and was a further 0.05 to 0.36 eV uphill (2% to 13% of the error). In rev-vdW-DF2, 93 differences between them of over 0.3 eV (5.1 on average) were 15% off, and 95% had the right sign. So rev-vdW-DF2 missed our pass mark (0.5 eV and 15%). For 3 that burn two precursors' ligands, the mean absolute error was 5.53 eV (8.9% of the mean size) in rev-vdW-DF2, 4.46 (7.1%) in r²SCAN+rVV10, 5.67 (9.1%) in optB88-vdW and 4.88 (7.8%) in RPBE. So rev-vdW-DF2 missed our pass mark (the same).", "Against 15 barriers of small molecules on Ru, Rh, Ir and NiAl, derived from measurements (three are those of functionals that match molecular beams, one of them RPBE), the mean absolute error was 0.41 eV (46% of the mean size) in rev-vdW-DF2, 0.50 (55%) in r²SCAN+rVV10, 0.35 (39%) in optB88-vdW and 0.16 (18%) in RPBE. On average rev-vdW-DF2 put the 7 from the gas 0.56 eV (77%) too low, the 5 splittings on the surface 0.29 eV (31%) too low and the 3 recombinations 0.28 eV (22%) too high. In rev-vdW-DF2, 29 differences between them of over 0.2 eV (0.87 on average) were 58% off, and 86% had the right sign. So rev-vdW-DF2 missed our pass mark (0.2 eV and 25%, with differences under 50% off and 85% right in sign). RPBE met it. Trends between faces are barely tested. No measured case had a halogen, a precursor or a large ligand, or was on Mo or a silicide.", "Against 9 binding energies of H, O and small molecules on Ru, Rh and Ir, derived from measurements, the mean absolute error was 0.33 eV (29% of the mean size) in rev-vdW-DF2, 0.49 (43%) in r²SCAN+rVV10, 0.33 (29%) in optB88-vdW and 0.29 (25%) in RPBE. In rev-vdW-DF2, all of them were too strong. RPBE's error is mostly that of NH₃ and two alkanes, which it binds too weakly or not at all. In rev-vdW-DF2, 7 differences between them of over 0.2 eV (0.61 on average) were 25% off, and 100% had the right sign. So rev-vdW-DF2 missed our pass mark (0.2 eV and 25%, with differences under 50% off and 85% right in sign). Trends between faces are barely tested. No measured case had a halogen, a precursor or a large ligand, or was on Mo or a compound."], "this_network": {"fragments": 71, "steps": {"with a saddle": 92, "with no saddle on their lowest proposed path": 3, "with an estimated top": 2, "dropped, since a fragment of theirs falls apart by itself": 6}, "layers": 14}, "how_steps_are_given": "Each functional's list is the reaction energy and the barrier (electronic, in eV), and log10 of the rate constant per second at 200, 300 and 400 °C. All are for the bare face, and count from reactants that lie apart, so crowding changes them. A rate is the constant times each reactant's coverage, and a landing's is for one site at its dose's pressure. The bonds and the prefactor are rev-vdW-DF2's, and the prefactor goes with the electronic barrier at 300 °C. The lists of fastest steps rank only scissions, chosen transfers and desorption, and not additions or most other reverse steps, which may be faster.", "cycle": {"simulation": "rev-vdW-DF2's at 400 °C", "outcome": "no growth of Ir, with solid SiC favoured", "route": "A closed route for one unit of film, which doesn't run at any useful rate. It's pieced together from the commonest steps in any of that simulation's cycles, with a preference for taking up a co-reactant and for ordinary by-products.", "net": {"reaction": "Ir(hfac)(CO)2(g) + 1/2 Si2H6(g) → Ir(s) + SiH3OC(CF3)(CHC(CF3)(O))(g) + 2 CO(g)", "electronic energy, and free energy at 200, 300 and 400 °C with each gas at 1 bar, in eV": {"rev-vdW-DF2": [0.8, -0.4, -0.64, -0.87], "r²SCAN+rVV10": [0.86, -0.34, -0.58, -0.81], "optB88-vdW": [0.81, -0.39, -0.63, -0.86], "RPBE": [1.11, -0.09, -0.33, -0.56]}, "agreement": "The functionals agree on the sign at 300 °C, where they differ by up to 0.31 eV, or 57% of its mean size.", "by_other_methods": {"about": "Enthalpy at 298 K, partly from measurement. The gases and the solid's free atoms are in each method, in Gaussians, with rev-vdW-DF2's vibrations. The atoms condense by their elements' measured enthalpies of sublimation (CRC Handbook, 2000), and a compound forms from its elements in rev-vdW-DF2. It has no spin–orbit coupling, whose lowering of a heavy atom would put deposition further downhill. No rate or simulation uses it. Against the tabulated enthalpies of 12 reductions of gaseous halides and oxides by H₂, the mean absolute error was 0.46 eV (20% of the mean size) in ωB97M-V, 0.55 (23%) in ωB97M(2) and 0.35 (15%) in CCSD(T). So ωB97M-V missed our pass mark (0.5 eV and 15%). On the 26 reactions by which the slabs' methods were checked, the mean absolute error was 0.72 eV (21% of the mean size) in ωB97M-V, 0.85 (25%) in ωB97M(2) and 0.32 (9.4%) in CCSD(T). On the 3 that burn ligands, the mean absolute error was 1.68 eV (2.7% of the mean size) in ωB97M-V, 1.68 (2.7%) in ωB97M(2) and 0.32 (2.1%) in CCSD(T) (on the 1 that gave a value). No scored case had Rh or Ir.", "enthalpy_at_25_°C_eV": {"CCSD(T)": 0.32, "ωB97M-V": -0.03, "ωB97M(2)": 0.78}}}, "doses": [{"dose": "Ir(hfac)(CO)2", "sum": "Ir(hfac)(CO)2(g) + 3/8 C2* + 1/4 Si* → Ir(s) + 1/4 SiH3OC(CF3)(CHC(CF3)(O))(g) + 3/2 CC(CF3)O* + 2 CO(g)", "steps": [{"step": "Ir(hfac)(CO)2(g) → Ir(hfac)(CO)2*", "rev-vdW-DF2": [-4.2, 0.0, 3.6, 3.5, 3.5], "r²SCAN+rVV10": [-5.01, 0.0, 3.6, 3.5, 3.5], "optB88-vdW": [-4.12, 0.0, 3.6, 3.5, 3.5], "RPBE": [-1.64, 0.0, 3.6, 3.5, 3.5]}, {"step": "Ir(hfac)(CO)2* → Ir(CO)2* + hfac*", "rev-vdW-DF2": [-0.79, 0.31, 9.7, 10.3, 10.8], "r²SCAN+rVV10": [-0.79, 0.34, 9.4, 10.0, 10.5], "optB88-vdW": [-0.74, 0.26, 10.2, 10.8, 11.1], "RPBE": [-1.18, 0.08, 12.2, 12.4, 12.5], "bonds_at_the_saddle": "Ir–O 3.08 Å", "log10_prefactor": 13.0}, {"step": "hfac* → CHC(CF3)O* + CF3CO*", "times": "3/4", "rev-vdW-DF2": [-0.48, 0.61, 7.0, 8.1, 8.9], "r²SCAN+rVV10": [-0.49, 0.65, 6.6, 7.7, 8.6], "optB88-vdW": [-0.47, 0.59, 7.2, 8.3, 9.0], "RPBE": [-0.75, 0.59, 7.1, 8.2, 9.0], "bonds_at_the_saddle": "C–C 2.08 Å", "log10_prefactor": 13.4}, {"step": "CHC(CF3)O* → CF3CO* + CH*", "times": "3/4", "rev-vdW-DF2": [-0.52, 0.89, 4.3, 5.9, 7.0], "r²SCAN+rVV10": [-0.63, 0.89, 4.3, 5.8, 6.9], "optB88-vdW": [-0.47, 0.96, 3.5, 5.2, 6.4], "RPBE": [-0.51, 1.02, 2.9, 4.7, 5.9], "bonds_at_the_saddle": "C–C 1.81 Å", "log10_prefactor": 13.7}, {"step": "Ir(CO)2* → Ir(CO)* + CO*", "rev-vdW-DF2": [-0.34, 0.08, 12.1, 12.2, 12.3], "r²SCAN+rVV10": [-0.41, 0.05, 12.3, 12.4, 12.5], "optB88-vdW": [-0.35, 0.06, 12.2, 12.3, 12.4], "RPBE": [-0.48, 0.05, 12.4, 12.5, 12.5], "bonds_at_the_saddle": "Ir–C 2.37 Å", "log10_prefactor": 12.9}, {"step": "Ir(CO)* → Ir* + CO*", "rev-vdW-DF2": [-0.03, 0.45, 8.0, 8.8, 9.3], "r²SCAN+rVV10": [-0.07, 0.46, 7.9, 8.7, 9.3], "optB88-vdW": [-0.03, 0.46, 7.8, 8.6, 9.2], "RPBE": [-0.01, 0.52, 7.1, 8.1, 8.8], "bonds_at_the_saddle": "Ir–C 2.41 Å", "log10_prefactor": 12.7}, {"step": "C2* → 2 C*", "times": "3/8", "rev-vdW-DF2": [0.08, 1.48, -2.5, 0.2, 2.1], "r²SCAN+rVV10": [-0.02, 1.49, -2.6, 0.1, 2.1], "optB88-vdW": [0.02, 1.42, -1.9, 0.7, 2.6], "RPBE": [0.0, 1.43, -2.0, 0.6, 2.5], "bonds_at_the_saddle": "C–C 2.25 Å", "log10_prefactor": 13.2}, {"step": "CO* → CO(g)", "times": "2", "rev-vdW-DF2": [2.45, 2.45, -9.7, -5.3, -2.3], "r²SCAN+rVV10": [2.71, 2.71, -12.5, -7.6, -4.2], "optB88-vdW": [2.4, 2.4, -9.1, -4.8, -1.9], "RPBE": [2.14, 2.14, -6.4, -2.6, 0.1], "log10_prefactor": 16.2}, {"step": "CH* → C* + H*", "times": "3/4", "rev-vdW-DF2": [0.05, 0.94, 4.4, 6.0, 7.1], "r²SCAN+rVV10": [-0.08, 0.89, 4.9, 6.4, 7.4], "optB88-vdW": [0.09, 0.99, 3.9, 5.5, 6.7], "RPBE": [0.12, 0.99, 3.9, 5.5, 6.7], "bonds_at_the_saddle": "C–H 1.51 Å", "log10_prefactor": 14.2}, {"step": "CF3CO* + C* → CC(CF3)O*", "times": "3/2", "rev-vdW-DF2": [0.24, 1.22, 0.0, 2.2, 3.8], "r²SCAN+rVV10": [0.3, 1.29, -0.8, 1.6, 3.2], "optB88-vdW": [0.3, 1.25, -0.3, 1.9, 3.6], "RPBE": [0.61, 1.48, -2.7, 0.0, 1.9], "bonds_at_the_saddle": "C–C 2.24 Å", "log10_prefactor": 12.9}, {"step": "Si* + H* → SiH*", "times": "1/4", "rev-vdW-DF2": [0.36, 0.62, 6.4, 7.6, 8.4], "r²SCAN+rVV10": [0.36, 0.65, 6.1, 7.3, 8.2], "optB88-vdW": [0.31, 0.59, 6.7, 7.8, 8.6], "RPBE": [0.31, 0.6, 6.6, 7.7, 8.5], "bonds_at_the_saddle": "Si–H 1.59 Å", "log10_prefactor": 13.0}, {"step": "hfac* + SiH* + 2 H* → SiH3OC(CF3)(CHC(CF3)(O))*", "times": "1/4", "note": "Its top isn't a converged saddle, but is held where a learned potential's was. In DFT further bonds parted beyond its top. No minimum was found for SiH3*, whose pieces stand for it.", "rev-vdW-DF2": [3.58, 3.84, -28.3, -21.0, -15.9], "r²SCAN+rVV10": [4.06, 4.33, -33.5, -25.3, -19.6], "optB88-vdW": [3.17, 3.55, -25.2, -18.5, -13.8], "RPBE": [3.61, 3.88, -28.7, -21.3, -16.2], "log10_prefactor": 12.7}, {"step": "SiH3OC(CF3)(CHC(CF3)(O))* → SiH3OC(CF3)(CHC(CF3)(O))(g)", "times": "1/4", "rev-vdW-DF2": [2.66, 2.66, -8.4, -3.6, -0.2], "r²SCAN+rVV10": [3.29, 3.29, -15.1, -9.1, -4.9], "optB88-vdW": [2.72, 2.72, -9.1, -4.1, -0.7], "RPBE": [0.75, 0.75, 11.8, 13.1, 13.1], "log10_prefactor": 19.8}, {"step": "Ir* → Ir(s)", "reaction_energy_eV": {"rev-vdW-DF2": -0.52, "r²SCAN+rVV10": -0.51, "optB88-vdW": -0.49, "RPBE": -0.47}}]}, {"dose": "Si2H6", "sum": "3/2 CC(CF3)O* + 1/2 Si2H6(g) → 3/4 SiH3OC(CF3)(CHC(CF3)(O))(g) + 3/8 C2* + 1/4 Si*", "steps": [{"step": "CC(CF3)O* → CF3CO* + C*", "times": "3/2", "rev-vdW-DF2": [-0.24, 0.98, 3.0, 4.8, 6.0], "r²SCAN+rVV10": [-0.3, 1.0, 2.8, 4.6, 5.9], "optB88-vdW": [-0.3, 0.95, 3.3, 5.0, 6.2], "RPBE": [-0.61, 0.87, 4.1, 5.7, 6.8], "bonds_at_the_saddle": "C–C 2.24 Å", "log10_prefactor": 13.3}, {"step": "Si2H6(g) → SiH2* + SiH* + 3 H*", "times": "1/2", "note": "No minimum was found for Si2H6*, whose pieces stand for it.", "rev-vdW-DF2": [-7.18, 0.0, 5.0, 5.0, 4.9], "r²SCAN+rVV10": [-8.2, 0.0, 5.0, 5.0, 4.9], "optB88-vdW": [-6.75, 0.0, 5.0, 5.0, 4.9], "RPBE": [-5.92, 0.0, 5.0, 5.0, 4.9]}, {"step": "SiH* → Si* + H*", "times": "1/4", "rev-vdW-DF2": [-0.36, 0.26, 10.7, 11.1, 11.4], "r²SCAN+rVV10": [-0.36, 0.29, 10.4, 10.8, 11.2], "optB88-vdW": [-0.31, 0.29, 10.4, 10.9, 11.2], "RPBE": [-0.31, 0.3, 10.3, 10.8, 11.1], "bonds_at_the_saddle": "Si–H 1.59 Å", "log10_prefactor": 13.4}, {"step": "SiH* + H* → SiH2*", "times": "1/4", "rev-vdW-DF2": [1.74, 1.8, -6.1, -2.8, -0.4], "r²SCAN+rVV10": [2.03, 2.08, -9.1, -5.2, -2.5], "optB88-vdW": [1.54, 1.66, -4.6, -1.5, 0.7], "RPBE": [1.61, 1.74, -5.5, -2.3, 0.0], "bonds_at_the_saddle": "Si–H 1.55 Å", "log10_prefactor": 13.1}, {"step": "C* + H* → CH*", "times": "3/4", "rev-vdW-DF2": [-0.05, 0.89, 3.9, 5.6, 6.7], "r²SCAN+rVV10": [0.08, 0.97, 3.1, 4.9, 6.1], "optB88-vdW": [-0.09, 0.9, 3.8, 5.5, 6.7], "RPBE": [-0.12, 0.87, 4.1, 5.7, 6.9], "bonds_at_the_saddle": "C–H 1.51 Å", "log10_prefactor": 13.4}, {"step": "CF3CO* + CH* → CHC(CF3)O*", "times": "3/4", "rev-vdW-DF2": [0.52, 1.4, -2.1, 0.5, 2.3], "r²SCAN+rVV10": [0.63, 1.52, -3.3, -0.5, 1.4], "optB88-vdW": [0.47, 1.43, -2.4, 0.3, 2.1], "RPBE": [0.51, 1.54, -3.5, -0.7, 1.3], "bonds_at_the_saddle": "C–C 1.81 Å", "log10_prefactor": 12.9}, {"step": "CHC(CF3)O* + CF3CO* → hfac*", "times": "3/4", "rev-vdW-DF2": [0.48, 1.09, 1.0, 3.0, 4.5], "r²SCAN+rVV10": [0.49, 1.14, 0.5, 2.6, 4.1], "optB88-vdW": [0.47, 1.05, 1.4, 3.4, 4.8], "RPBE": [0.75, 1.34, -1.6, 0.9, 2.6], "bonds_at_the_saddle": "C–C 2.08 Å", "log10_prefactor": 12.6}, {"step": "hfac* + SiH2* → SiH2OC(CF3)(CHC(CF3)(O))*", "times": "3/4", "rev-vdW-DF2": [0.06, 1.19, -0.1, 2.1, 3.6], "r²SCAN+rVV10": [0.0, 1.21, -0.4, 1.9, 3.5], "optB88-vdW": [-0.01, 1.14, 0.5, 2.6, 4.0], "RPBE": [0.45, 1.51, -3.5, -0.7, 1.2], "bonds_at_the_saddle": "O–Si 2.74 Å", "log10_prefactor": 12.5}, {"step": "SiH2OC(CF3)(CHC(CF3)(O))* + H* → SiH3OC(CF3)(CHC(CF3)(O))*", "times": "3/4", "rev-vdW-DF2": [1.78, 1.81, -6.7, -3.2, -0.8], "r²SCAN+rVV10": [2.02, 2.06, -9.5, -5.5, -2.7], "optB88-vdW": [1.64, 1.68, -5.4, -2.1, 0.1], "RPBE": [1.55, 1.55, -4.0, -1.0, 1.1], "bonds_at_the_saddle": "Si–H 1.50 Å", "log10_prefactor": 12.6}, {"step": "SiH3OC(CF3)(CHC(CF3)(O))* → SiH3OC(CF3)(CHC(CF3)(O))(g)", "times": "3/4", "values": "as above"}, {"step": "2 C* → C2*", "times": "3/8", "rev-vdW-DF2": [-0.08, 1.4, -1.5, 1.1, 2.9], "r²SCAN+rVV10": [0.02, 1.51, -2.7, 0.1, 2.1], "optB88-vdW": [-0.02, 1.4, -1.5, 1.1, 2.9], "RPBE": [0.0, 1.43, -1.9, 0.8, 2.6], "bonds_at_the_saddle": "C–C 2.25 Å", "log10_prefactor": 13.4}]}]}, "competing_reactions": {"fastest_steps_of_each_reactant_and_ligand": {"Ir(hfac)(CO)2*": [{"step": "Ir(hfac)(CO)2* → Ir(hfac)(CO)* + CO*", "rev-vdW-DF2": [-0.77, 0.02, 12.7, 12.8, 12.8], "r²SCAN+rVV10": [-0.87, 0.01, 12.8, 12.8, 12.8], "optB88-vdW": [-0.74, 0.01, 12.8, 12.8, 12.8], "RPBE": [-0.8, 0.0, 12.9, 12.9, 12.9], "bonds_at_the_saddle": "Ir–C 2.30 Å", "log10_prefactor": 12.9}, {"step": "Ir(hfac)(CO)2* → Ir(CO)2* + hfac*", "values": "as above"}, {"step": "Ir(hfac)(CO)2* + H* → Ir(CO)2* + Hhfac*", "note": "Its top isn't a converged saddle, but is held where a learned potential's was.", "rev-vdW-DF2": [-0.38, 1.29, -0.1, 2.3, 3.9], "r²SCAN+rVV10": [-0.37, 1.4, -1.4, 1.2, 3.1], "optB88-vdW": [-0.34, 1.28, -0.1, 2.3, 4.0], "RPBE": [-0.63, 1.22, 0.6, 2.9, 4.5], "log10_prefactor": 13.6}, {"step": "Ir(hfac)(CO)2* → Ir(hfac)(CO)2(g)", "rev-vdW-DF2": [4.2, 4.2, -26.5, -18.7, -13.3], "r²SCAN+rVV10": [5.01, 5.01, -35.1, -25.8, -19.3], "optB88-vdW": [4.12, 4.12, -25.7, -18.0, -12.7], "RPBE": [1.64, 1.64, 0.7, 3.8, 5.9], "log10_prefactor": 18.2}], "CO*": [{"step": "CO* → CO(g)", "values": "as above"}, {"step": "CO* → C* + O*", "rev-vdW-DF2": [0.77, 2.07, -9.9, -6.1, -3.5], "r²SCAN+rVV10": [0.7, 2.1, -10.2, -6.4, -3.7], "optB88-vdW": [0.83, 2.17, -11.0, -7.0, -4.3], "RPBE": [1.08, 2.54, -14.8, -10.2, -7.0], "bonds_at_the_saddle": "C–O 1.97 Å", "log10_prefactor": 12.1}], "hfac*": [{"step": "hfac* → CHC(CF3)O* + CF3CO*", "values": "as above"}, {"step": "hfac* → CF3C(O)CC(CF3)O* + H*", "rev-vdW-DF2": [-0.26, 0.77, 5.7, 7.0, 7.9], "r²SCAN+rVV10": [-0.3, 0.81, 5.4, 6.7, 7.7], "optB88-vdW": [-0.25, 0.8, 5.5, 6.8, 7.7], "RPBE": [-0.39, 0.68, 6.7, 7.8, 8.6], "bonds_at_the_saddle": "C–H 1.44 Å", "log10_prefactor": 13.8}]}, "the_precursor_alone": {"about": "One dose and purge of the precursor on the clean face at 400 °C, in rev-vdW-DF2's simulation.", "gases_given_off_less_taken_up_per_nm2": {"CO(g)": 12, "Ir(hfac)(CO)2(g)": -4.1, "CF3CHO(g)": 3.6, "HF(g)": 0.49, "CF2CO(g)": 0.21}, "left_on_each_nm2": {"CF*": 4.2, "CF2*": 4.2, "F*": 0.17}, "one_of_its_routes": "Ir(hfac)(CO)2(g) → Ir(s) + CF3CHO(g) + 3 CO(g) + CF2* + CF*", "steps": [{"step": "Ir(hfac)(CO)2(g) → Ir(hfac)(CO)2*", "values": "as above"}, {"step": "Ir(hfac)(CO)2* → Ir(hfac)(CO)* + CO*", "values": "as above"}, {"step": "Ir(hfac)(CO)* → Ir(CO)* + hfac*", "note": "Its lowest proposed path had no saddle. Any further barrier is the height of a pose on that path over the lowest one.", "rev-vdW-DF2": [-0.36, 0.26, 11.0, 11.6, 12.0], "r²SCAN+rVV10": [-0.33, 0.28, 10.8, 11.4, 11.9], "optB88-vdW": [-0.35, 0.17, 11.9, 12.4, 12.7], "RPBE": [-0.86, 0.0, 13.0, 13.1, 13.1], "log10_prefactor": 13.9}, {"step": "hfac* → CHC(CF3)O* + CF3CO*", "values": "as above"}, {"step": "CHC(CF3)O* → CF3CO* + CH*", "values": "as above"}, {"step": "CF3CO* → CF2CO* + F*", "rev-vdW-DF2": [-0.2, 1.14, 1.5, 3.5, 5.0], "r²SCAN+rVV10": [-0.41, 1.23, 0.5, 2.8, 4.3], "optB88-vdW": [-0.12, 1.12, 1.7, 3.7, 5.2], "RPBE": [0.47, 1.28, 0.0, 2.3, 3.9], "bonds_at_the_saddle": "C–F 2.07 Å", "log10_prefactor": 13.6}, {"step": "CF2CO* → CF2* + CO*", "rev-vdW-DF2": [-1.67, 0.18, 13.0, 13.1, 13.1], "r²SCAN+rVV10": [-1.66, 0.35, 11.3, 11.9, 12.4], "optB88-vdW": [-1.76, 0.07, 13.0, 13.1, 13.1], "RPBE": [-2.33, 0.0, 13.0, 13.1, 13.1], "bonds_at_the_saddle": "C–C 1.80 Å", "log10_prefactor": 14.6}, {"step": "Ir(CO)* → Ir* + CO*", "values": "as above"}, {"step": "CO* → CO(g)", "times": "3", "values": "as above"}, {"step": "CH* → C* + H*", "values": "as above"}, {"step": "CF3CO* + H* → CF3CHO*", "rev-vdW-DF2": [0.56, 0.82, 4.2, 5.7, 6.8], "r²SCAN+rVV10": [0.65, 0.85, 3.8, 5.4, 6.5], "optB88-vdW": [0.49, 0.82, 4.1, 5.6, 6.7], "RPBE": [0.64, 0.9, 3.2, 4.9, 6.1], "bonds_at_the_saddle": "C–H 1.44 Å", "log10_prefactor": 12.9}, {"step": "CF3CHO* → CF3CHO(g)", "rev-vdW-DF2": [1.89, 1.89, -1.5, 1.9, 4.2], "r²SCAN+rVV10": [2.22, 2.22, -5.0, -1.0, 1.7], "optB88-vdW": [1.92, 1.92, -1.7, 1.7, 4.0], "RPBE": [1.03, 1.03, 7.7, 9.5, 10.7], "log10_prefactor": 18.5}, {"step": "C* + F* → CF*", "rev-vdW-DF2": [0.16, 1.2, 0.4, 2.6, 4.1], "r²SCAN+rVV10": [0.34, 1.38, -1.5, 1.0, 2.8], "optB88-vdW": [0.21, 1.28, -0.4, 1.9, 3.6], "RPBE": [0.08, 1.3, -0.7, 1.7, 3.4], "bonds_at_the_saddle": "C–F 1.88 Å", "log10_prefactor": 13.1}, {"step": "Ir* → Ir(s)", "values": "as above"}]}, "by_thermodynamics": {"about": "Each reactant's most favourable overall reaction by itself or with the film, whatever its rate, among the calculated solids and this network's gases, by rev-vdW-DF2's free energy at 300 °C.", "Ir(hfac)(CO)2": {"reaction": "Ir(hfac)(CO)2(g) → 5/6 IrF6(s) + 1/6 Ir(s) + 5 C(s) + 2 CO2(g) + HF(g)", "electronic energy, and free energy at 200, 300 and 400 °C with each gas at 1 bar, in eV": {"rev-vdW-DF2": [-0.59, -1.8, -2.03, -2.26], "r²SCAN+rVV10": [-0.62, -1.82, -2.05, -2.28], "optB88-vdW": [-0.9, -2.1, -2.33, -2.56], "RPBE": [0.02, -1.19, -1.42, -1.65]}, "agreement": "The functionals agree on the sign at 300 °C, where they differ by up to 0.91 eV, or 46% of its mean size."}, "Si2H6": {"reaction": "6 Ir(s) + Si2H6(g) → 2 Ir3Si(s) + 3 H2(g)", "electronic energy, and free energy at 200, 300 and 400 °C with each gas at 1 bar, in eV": {"rev-vdW-DF2": [-3.38, -4.38, -4.56, -4.74], "r²SCAN+rVV10": [-3.64, -4.63, -4.82, -5.0], "optB88-vdW": [-3.03, -4.03, -4.21, -4.39], "RPBE": [-3.05, -4.04, -4.22, -4.41]}, "agreement": "The functionals agree on the sign at 300 °C, where they differ by up to 0.61 eV, or 14% of its mean size."}}, "decomposition_in_the_gas": {"method": "Single points in Gaussian bases in our DFT code, on PBE0-D3(BJ) structures, for the single steps that a search with the learned potential OrbMol-v2 found likeliest. Saddles have transition-state theory's rates, and bonds that break without one a ceiling, from rejoining at every collision. The rates are for 10 Pa of the vapour in 100 Pa of N2, and are forward ones alone, so less is lost where the products rejoin. Surfaces, chains and routes of several steps aren't counted, and can be far faster. Against 5 measured rates of silanes' and aluminium alkyls' eliminations at high pressure, the rates were off by a mean factor of 18.1 in ωB97M-V, 19.8 in PBE0-D3(BJ) and 86.0 in r²SCAN-D4. As free-energy barriers, in ωB97M-V, 8 differences between them of over 0.2 eV (0.68 on average) were 29% off, and 100% had the right sign. So ωB97M-V missed our pass mark (tenfold, with differences under 50% off and 85% right in sign). No transition metal's rate was checked, nor the slowing at low pressure. These rates aren't in the simulation.", "Ir(hfac)(CO)2": {"fastest_at_400_°C": "Ir(hfac)(CO)2 → Ir(hfac)(CO) + CO", "log10 of a ceiling on the calculated channels' forward rate per second at 200, 300 and 400 °C": {"ωB97M-V": [-11.9, -6.6, -2.9], "PBE0-D3(BJ)": [-14.6, -9.0, -4.9], "r²SCAN-D4": [-12.3, -7.7, -4.5], "ωB97M(2)": [-13.8, -8.2, -4.3], "CCSD(T)": [-13.0, -7.5, -3.6]}}, "Si2H6": {"fastest_at_400_°C": "Si2H6 → SiH4 + SiH2", "doubts": ["Some of these results are doubtful; see the notes after them."], "log10 of the calculated channels' forward rate per second at 200, 300 and 400 °C": {"ωB97M-V": [-7.6, -3.8, -1.2], "PBE0-D3(BJ)": [-9.8, -5.4, -2.5], "r²SCAN-D4": [-9.9, -5.5, -2.6], "ωB97M(2)": [-8.0, -4.1, -1.5], "CCSD(T)": [-8.0, -4.1, -1.5]}, "notes_on_the_results": {"doubts": ["This molecule is one of the check's. At 327 °C and high pressure, ωB97M-V's rate for single molecules is 25 times too fast."]}}}}, "simulated_growth": {"about": "Simulated every 25 °C. Growth is the metal's atoms a nm² in the last cycle, and counts from 0.15. It's unlimited, as in chemical vapour deposition, if it's over 30 or if a dose of the precursor by itself still deposits over a quarter as much after 200 to 1,900 s of it, on the shared steps, which lack any traps or routes that this cycle's add. That deposit may then still be changing, by tenfold or more. What one reactant deposits otherwise is named at about that share, and etching is a net loss of the metal. Such rates assume an endless supply of gas. Self-limited growth needn't be saturated, since the cycle may clear the residues that stop a reactant by itself. A window is where growth is self-limited, the metal's share of the deposit is within 9 at.% of the film's, the precursor doesn't go on depositing with its residues, and no foreign solid is named. One is named only if it's favoured at the end of every dose (in unlimited growth, of the precursor's), among the elements and the incomplete set of compounds, nearly all binary, that were calculated. The face also has to hold over one atom a nm² of each of its foreign elements, even if only in whole ligands, so a solid may be favoured within a window too. Of several, the one that gains most for each of its atoms is named, though another may be more stable. All four functionals put every checked deposition from a halide, a carbonyl or RuO4 too far uphill, by about half of its enthalpy's mean size, so a lack of growth, or etching, may be false even where they agree.", "doubt": "In the model all sites are alike, and each fragment and top has the best place that was found, so on this face every site can act as the step's edge, and the terraces have no paths of their own. As the precursor lands, a ligand already lets go of much of its hold on the metal, so its binding includes that, and its first barriers aren't those of the whole molecule. Whether a search finds such a form is partly chance, and can make similar precursors' binding differ by over 2 eV. The precursor's carbon has no sink in the model's main runs, so any that stays shuts the face, and limits the growth by assumption. A lack of deposition by the precursor alone, or a window's upper end, is therefore no sign that it's stable. In the other limit, if its carbon can also become graphite with no barrier, which may be too easy, the precursor alone still stops up to 650 °C in rev-vdW-DF2. Other residues, or fragments that don't reach bare C, can still shut the face, so that is no sign of stability either.", "rev-vdW-DF2": {"outcomes": {"50 to 200 °C": "no growth of Ir, with solid SiC favoured", "225 to 350 °C": "no growth of Ir, with solid Ir3Si5 favoured", "375 to 650 °C": "no growth of Ir, with solid SiC favoured"}, "°C": [100, 150, 200, 250, 300, 350, 400], "Ir in a cycle": [0, 0, 0, 0, 0, 0, 0], "Ir from the precursor alone, with no sink for its carbon": [0, 0, 0, 0, 0, 0, 0], "Ir from the precursor alone, if its residues can form solids, and its carbon graphite, with no barrier": [0, 0, 0, 0, 0, 0, 0], "still_changing_in_the_last_cycle": "100 °C", "C left in broken ligands by its first dose": [8.4, 11, 11, 11, 12, 10, 8.4], "at_400_°C_where_the_cycles_give_no_growth": {"left_on_each_nm2": {"Si*": 17, "CF*": 8.2, "C2*": 1.1}, "most_limiting_step": "The face is still slowly filling with C, of which the doses remove less than they bring."}}, "r²SCAN+rVV10": {"outcomes": {"50 °C": "no growth of Ir, with solid Ir3Si4 favoured", "75 to 300 °C": "no growth of Ir, with solid SiC favoured", "325 to 375 °C": "no growth of Ir, with solid Ir3Si5 favoured", "400 to 650 °C": "no growth of Ir, with solid SiC favoured"}, "°C": [100, 150, 200, 250, 300, 350, 400], "Ir in a cycle": [0.0054, 0, 0.0098, 0, 0, 0, 0], "Ir from the precursor alone, with no sink for its carbon": [0, 0, 0.023, 0, 0, 0, 0], "Ir from the precursor alone, if its residues can form solids, and its carbon graphite, with no barrier": [0, 0, 0.015, 0, 0, 0, 0], "C left in broken ligands by its first dose": [8.4, 8.8, 12, 11, 12, 12, 10], "at_400_°C_where_the_cycles_give_no_growth": {"left_on_each_nm2": {"Si*": 17, "CF*": 7.7, "CC(CF3)O*": 0.65, "C2*": 0.63}, "most_limiting_step": "None was confirmed. Making Si2H6(g) → SiH2* + SiH* + 3 H* ten times faster both ways raises the growth a few cycles later from 0.00022 to 0.00033, the most of 1 tried that pile up no residue, but that gain fades. Over the last 20 of 200 more cycles the mean growth is 0.00011 with that haste, and 8.8e-05 without. No other step was followed so long."}}, "optB88-vdW": {"outcomes": {"50 to 175 °C": "no growth of Ir, with solid SiC favoured", "200 °C": "no growth of Ir, with solid Ir3Si5 favoured", "225 °C": "no growth of Ir, with solid Ir3Si4 favoured", "250 °C": "no growth of Ir, with solid Ir3Si5 favoured", "275 to 300 °C": "no growth of Ir, with solid Ir3Si4 favoured", "325 to 650 °C": "no growth of Ir, with solid SiC favoured"}, "°C": [100, 150, 200, 250, 300, 350, 400], "Ir in a cycle": [0, 0, 0, 0, 0, 0, 0], "Ir from the precursor alone, with no sink for its carbon": [0, 0, 0, 0, 0, 0, 0], "Ir from the precursor alone, if its residues can form solids, and its carbon graphite, with no barrier": [0, 0, 0, 0, 0, 0, 0], "C left in broken ligands by its first dose": [8.4, 12, 11, 10, 10, 8.2, 8.3], "at_400_°C_where_the_cycles_give_no_growth": {"left_on_each_nm2": {"Si*": 17, "CF*": 8.8, "C2*": 0.78}, "most_limiting_step": "The face is still slowly filling with C and F, of which the doses remove less than they bring."}}, "RPBE": {"outcomes": {"50 to 650 °C": "no growth of Ir, with solid Ir3Si4 favoured"}, "°C": [100, 150, 200, 250, 300, 350, 400], "Ir in a cycle": [0, 0, 0, 0, 0, 0, 0], "Ir from the precursor alone, with no sink for its carbon": [0, 0.023, 0, 0, 0, 0, 0], "Ir from the precursor alone, if its residues can form solids, and its carbon graphite, with no barrier": [0, 0.011, 0, 0, 0, 0, 0], "still_changing_in_the_last_cycle": "75 °C", "C left in broken ligands by its first dose": [7.0, 11, 8.8, 10, 8.4, 6.4, 6.4], "at_400_°C_where_the_cycles_give_no_growth": {"left_on_each_nm2": {"Si*": 16, "CF*": 8.1, "C2*": 1.1}, "most_limiting_step": "The face is still slowly filling with C, of which the doses remove less than they bring."}}, "rev-vdW-DF2, if every adsorbate crowds every other": {"50 °C": "no growth of Ir, with solid IrSi favoured", "75 to 400 °C": "no growth of Ir, with solid C favoured", "425 to 650 °C": "no growth of Ir, with solid IrSi favoured"}}, "one_simulated_cycle": {"about": "Cycle 100 of rev-vdW-DF2's simulation at 400 °C, on each nm². Only the largest amounts are given.", "doses": [{"dose": "Ir(hfac)(CO)2", "gases_given_off_less_taken_up": {}, "left_after_its_purge": {"Si*": 17, "CF*": 8.2, "C2*": 1.1}}, {"dose": "Si2H6", "gases_given_off_less_taken_up": {}, "left_after_its_purge": {"Si*": 17, "CF*": 8.2, "C2*": 1.1}}]}, "simulated_window_up_to_400_°C": {"rev-vdW-DF2": "none", "r²SCAN+rVV10": "none", "optB88-vdW": "none", "RPBE": "none", "agreement": "No functional has one.", "rev-vdW-DF2, if every adsorbate crowds every other": "none"}}